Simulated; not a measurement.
{"formula": "NbC", "space_group": "Fm-3m", "property": "sound speeds, the Debye temperature, and rough estimates of the thermal conductivity", "method": {"name": "Christoffel's equation for sound, starting from the crystal as relaxed in LDA", "program": "dft", "run_in": "LDA", "by_quantity": ["Debye temperature, longitudinal speed of sound, transverse speed of sound: LDA, from the elastic constants"], "in_general": "The elastic constants, from strained cells in the ground state's own method, give the speeds and the Debye temperature. Cahill's model gives the conductivity of a glass, and Slack's formula a rough one for the crystal, with no scattering calculated and the anharmonicity guessed from Poisson's ratio. In our test on 51 measured crystals, with r²SCAN's elastic constants, Slack's was typically off by a factor of 2.6, either way. The ground state's own program gives the stresses. Our own scripts fit the elastic constants to them, and apply the published formulas."}, "structure": {"cell": {"a": 4.427}, "sites": [["Nb", "4a", 0, 0, 0], ["C", "4b", 0.5, 0.5, 0.5]], "relaxed_in": "LDA", "starting_structure": "a measured one from the Crystallography Open Database"}, "values": {"longitudinal_sound_speed_of_a_polycrystal_in_km/s": 8.89, "shear_sound_speed_of_a_polycrystal_in_km/s": 5.29, "Debye_mean_of_the_sound_speeds_in_km/s": 5.81, "highest_sound_speed_in_any_direction_in_km/s": 9.66, "lowest_sound_speed_in_any_direction_in_km/s": 4.74, "acoustic_impedance_of_a_polycrystal_in_MRayl": 71.4, "Debye_temperature_from_the_elastic_constants_in_K": 782, "least_lattice_thermal_conductivity_at_300_K_by_Cahill's_model_in_W/(m_K)": 1.54, "lattice_thermal_conductivity_at_300_K_by_Slack's_formula_in_W/(m_K)": null}, "notes_on_the_results": {"notes": ["Sound, from the elastic constants by the DFT code's LDA: in a polycrystal 8.89 km/s lengthwise and 5.29 in shear, from a bulk modulus of 335 GPa, a shear modulus of 225 GPa and a density of 8.03 g/cm³. Its acoustic impedance is 71.4 MRayl.", "The three waves' speeds in km/s are 9.66, 4.74 and 4.74 along a. Over all directions they range from 4.74 to 9.66.", "Debye temperature: 782 K, from a mean speed of 5.81 km/s, which is over the single crystal's directions and weights the slowest waves most.", "Cahill's model gives 1.54 W/(m K) at 300 K for the conductivity that its lattice would have as a glass, which is roughly the least that it could have.", "In LDA it is a metal, whose electrons carry and scatter heat, so Slack's estimate is left out."]}, "run_times": {"this_calculation": ["LDA relaxation in a fixed cell for the elastic constants, 2 runs (2 atoms, 26×26×26 k-mesh, 1 step): 3 to 12 s each on 16 vCPUs."]}}